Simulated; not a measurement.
{"formula": "TmPt2", "space_group": "Fd-3m", "property": "relaxed structure and ground state", "method": {"name": "MS2", "program": "VASP 6.6.1", "in_general": "The crystal is relaxed with density functional theory in VASP, a plane-wave PAW code, using MS2, a meta-GGA functional, with spin. DFT starts from a learned potential's guess (PET-MAD or PET-OMat) where that lies near the starting structure, and from the starting structure too where the guess goes far. A few collinear magnetic orders are tried wherever a moment survives, and the relaxation keeps the starting symmetry unless such an order lowers it. All this is at 0 K, for perfectly ordered crystals, without zero-point energy, spin–orbit coupling, a Hubbard U or long-range dispersion forces. VASP gives the energies, forces and stresses, and our own optimiser moves the atoms and the cell, with the stress corrected for the finite cutoff. In our tests, runs on one structure settled in states up to 0.17 eV per atom apart, and volumes were up to 8% too small.", "caveats": ["Holding 4f in the core can leave false steps in formation energy against La and Lu, which keep it in the valence. We haven't measured them in MS2. A frozen 4f shell overstates the lanthanides' contraction. In our r²SCAN tests against measured cells, insulators' volumes were typically 2% too large with Pr or Nd and 1 to 2% too small with Dy to Tm, against 0.5% too large with Y, La or Lu.", "Our PAW files hold the 4f electrons of Tm in the core, as those of a trivalent ion, so its 4f moments and levels are left out unless a method treats that shell by name."]}, "notes": ["Tm is calculated as trivalent, with its 4f electrons held in the core, so their moment and levels are left out.", "Holding 4f in the core can leave false steps in formation energy against La and Lu, which keep it in the valence. We haven't measured them in MS2. A frozen 4f shell overstates the lanthanides' contraction. In our r²SCAN tests against measured cells, insulators' volumes were typically 2% too large with Pr or Nd and 1 to 2% too small with Dy to Tm, against 0.5% too large with Y, La or Lu."], "structure": {"origin_choice": 2, "cell": {"a": 7.529}, "sites": [["Tm", "8a", 0.125, 0.125, 0.125], ["Pt", "16d", 0.5, 0.5, 0.5]], "relaxed_in": "MS2", "starting_structure": "a measured one from the Crystallography Open Database", "before_relaxation": {"space_group": "Fd-3m", "origin_choice": 2, "cell": {"a": 7.556}, "sites": [["Tm", "8a", 0.125, 0.125, 0.125], ["Pt", "16d", 0.5, 0.5, 0.5]]}}, "values": {"volume_Å3_per_atom": 17.78, "density_g_per_cm3": 17.4, "formation_energy_eV_per_atom": -1.117, "band_gap_eV": 0.0, "magnetic_order_without_4f_moments": "none"}, "measured": ["Measured at an unlisted temperature: a = 7.556 Å (Moriarty et al., Acta Crystallographica 21, 840, 1966; COD 2310232). The relaxed volume is 1.1% smaller."], "notes_on_the_results": {"notes": ["Relaxed TmPt₂: space group Fd-3m, 6 atoms in the primitive cell, 17.78 Å³ per atom, 17.40 g/cm³", "Neighbours: Tm has 12 Pt at 3.12 Å and 4 Tm at 3.26 Å. Pt has 6 Pt at 2.66 Å and 6 Tm at 3.12 Å [icosahedron].", "Formation energy: −1.117 eV per atom, from hcp Tm (space group P6_3/mmc) and fcc Pt (space group Fm-3m).", "Magnetism: no moments. No lower state came from starting with parallel spins. Tm's 4f moment is left out, since its 4f electrons are held in the core.", "Band gap (MS2): none, so it is a metal. The density of states at the Fermi level, averaged over about 0.1 eV, is 0.59 per eV per atom."]}, "run_times": {"this_calculation": ["VASP, MS2 single point, 4 runs (6 atoms): from 44 s (6×6×6 k-mesh, light settings) to 1.8 min (6×6×6 k-mesh, spin-polarised, light settings) on 4 vCPUs (AMD EPYC), summing to 5.3 min.", "The learned potential PET-OMat, finite-difference Hessian to precondition DFT's relaxation (6 atoms): 11 s on 4 vCPUs (AMD EPYC).", "VASP, MS2 relaxation (6 atoms, 6×6×6 k-mesh, 3 steps): 3.5 min on 4 vCPUs (AMD EPYC).", "VASP, MS2 single point with band energies (6 atoms, 432 k-points, bands at 45 k-points): 2.8 min on 4 vCPUs (AMD EPYC).", "Together these used 47 vCPU-minutes."]}}